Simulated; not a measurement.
{"formula": "GaAl2N3", "space_group": "Cc", "property": "point defect", "of": {"defect": "O on N's site", "site": ["N", "4a", 0.3692, 0.4123, 0.118]}, "method": {"name": "r²SCAN supercell at one k-point, searched from several starting structures in PBEsol, corrected for its size, and set against HSE06's band edges", "program": "VASP 6.6.1, with our DFT code for the band edges and the permittivity, and pydefect 0.10.1 for the correction"}, "notes": ["The remaining notes are on the crystal's structure and ground state.", "The gap in r²SCAN is typically 20 to 30% too narrow, by our tests."], "caution": "Some of these results are doubtful; see the notes after them.", "values": {"host_band_gap_eV": 4.57, "stable_charges": [1, 0], "further_charges_may_be_stable": true, "transition_levels": [{"charges": "+1/0", "above_valence_band_eV": null, "below_conduction_band_eV": null}], "formation_energy_with_fermi_level_at_valence_band_top_eV": {"+1": -2.02, "0": null, "-1": 6.74}, "formation_energy_with_fermi_level_in_mid_gap_eV": 0.26, "growth_for_these_energies": {"favours_the_defect": "most", "chemical_potentials_from_elements_at_0_K_eV": {"O": -4.21, "N": -1.31}, "in_equilibrium_with": ["the phases into which the crystal would decompose, in its place", "elemental Ga", "solid AlN from the Materials Project", "solid GaN from the Materials Project", "solid Al₂O₃ from the Materials Project"]}, "unpaired_electrons": {"+1": 0, "0": 1}}, "structure": {"cell": {"a": 5.403, "b": 9.359, "c": 5.404, "beta": 109.48}, "sites": [["Ga", "4a", 0, 0.0844, 0], ["Al", "4a", 0, 0.2512, 0.4998], ["Al", "4a", 0.4993, 0.0831, 0.4998], ["N", "4a", 0.3692, 0.4123, 0.118], ["N", "4a", 0.3716, 0.245, 0.6281], ["N", "4a", 0.3837, 0.083, 0.1286]], "relaxed_in": "r²SCAN", "starting_structure": "a calculated one from the Alexandria database"}, "ground_state": {"method": "r²SCAN", "program": "our DFT code", "energy_above_hull_meV_per_atom": 18, "magnetic_order": "none"}, "notes_on_the_results": {"notes": ["Charges from +1 to −1 were calculated, in a supercell of 96 atoms whose images lie 10.8 Å apart. There, at one mean-value k-point, away from Γ, VASP relaxed 13 defect structures with PBEsol, and then, with r²SCAN, the best at each charge that the defect held. A relaxation stops, often at its first step in the second functional, once it is predicted to gain under 4 meV more in the first or 8 meV in the second, and that gain is counted. One that runs out of steps may have up to 50 meV left. The size correction (after Kumagai and Oba) uses a static permittivity of 8.5 to 8.6 by axis. Of three sites it is on the one that is lowest at a charge of +1, by 0.00 and 0.01 eV in PBEsol. Its other charges were started only there, and on another site its levels may differ.", "Aligned by the mean electrostatic potential, HSE06's valence-band top lies 0.64 eV below r²SCAN's, and its conduction-band bottom 0.06 eV above r²SCAN's, whose gap is 3.87 eV with the supercell's settings. Unless it is said below, a deep level stays put while those edges move, so its depth changes by that edge's shift.", "It isn't known whether the defect can turn negative.", "At a charge of +1, it has 2 Al at 1.91 Å and 2 Ga at 2.06 Å, where N had 2 Al at 1.88 Å and 2 Ga at 1.95 Å. At a charge of 0 the defect has the localised electron. 28% of its orbital is on one Ga, with 15% on one O, 11% on another Ga and 18% in all on two N nearby. The first Ga's 3 bonds to N, of 1.92 Å, lengthen by between 0.04 and 0.09 Å, and its bond to O, of 2.06 Å, lengthens by 0.20 Å.", "At a charge of −1 it or the atoms near it can rearrange, but the best such structure that was found misses being stable by 0.18 eV where it comes nearest: it has 2 Al at 1.74 Å, where N had 2 Al at 1.88 Å and 2 Ga at 1.95 Å (of which 2 Ga are now 2.20 to 2.35 Å away), and lies 0.6 Å off the site.", "These energies put the crystal 18 meV per atom above its competing phases of other formulas, which is within the functional's error, so it is taken as level with them, which narrows the chemical potentials' range or fixes them.", "The following capture's numbers are only for information, and aren't settled, since the energy of one of its two charges isn't. At a charge of 0 the defect can capture a hole from the valence-band top, which frees 4.01 eV. The atoms then move, by 2.4 amu^½ Å in mass-weighted distance, and give 1.24 eV to phonons, so the emission peaks at 2.78 eV. Of that relaxation, 0.18 eV is the correction for the cell's size, mostly for the ions' polarisation beyond it. The motion and its forces are only those within the cell. By the forces that set off that motion, the phonons' mean energy is 62 meV, and so the Huang–Rhys factor is 20. That makes the band 0.65 eV wide at half its height in the cold, and 0.72 eV at 300 K. The two states' parabolas cross 1.6 eV up, which is the classical barrier to capture without light. Any error in HSE06's gap passes into these energies.", "At a charge of 0 the electron is loosely trapped. In our tests such ones came out up to 1.1 eV deeper than in HSE06, so that charge's energy and levels aren't settled.", "These numbers aren't settled, and are only for information. With the Fermi level at the valence-band top, the formation energy came out at 1.99 eV at a charge of 0. A localised carrier's energy is from an orbital of the distorted cell without it, and moves with its band edge from r²SCAN to HSE06. Counted from the valence-band top, the runs put the level (+1/0) at 4.01 eV.", "N₂ and O₂ are taken as no richer than at 1000 K and 1 bar, and all else is at 0 K. With the Fermi level less than 2.02 eV above the valence-band top its energy is below zero, so it would form until it had pushed the Fermi level back.", "Only the nearest neighbours are listed, so longer bonds may be left out. HSE06 often makes so wide a gap too narrow, by a few tenths of an eV or, in the widest, by over 2 eV, so levels may lie further from one edge or both than is given, and one just inside the true gap may be missed. The edges' error also passes into the formation energies of charged states, and of those with a shallow or localised carrier.", "The remaining notes are on the crystal's structure and ground state.", "Another structure of this formula, one from the Materials Project in space group Cm, lies 12 meV per atom below the crystal."], "on_the_method": {"known_error": "Twenty donors' levels were 0.15 eV from measured ones on average, but the seven deeper than 0.1 eV were 0.4 off and the worst 1.4; formation energies were 0.5 eV off for Schottky and Frenkel pairs, nearly all in halides, and a like calculation of neutral oxygen vacancies was 0.8 eV off."}}, "run_times": {"this_property": ["Our DFT code, r²SCAN single point (12 atoms, 80 k-points): 8 s on 4 vCPUs (AMD EPYC).", "Our DFT code, HSE06 single point with band energies (12 atoms, 36 k-points, bands at 1 k-point): 21 s on 16 vCPUs (AMD EPYC).", "Our DFT code, r²SCAN single point with band energies (12 atoms, 135 k-points, bands at 4 k-points): 12 s on 4 vCPUs (AMD EPYC).", "Our DFT code, r²SCAN DFPT Γ-point phonons, permittivity and Born charges with their ground state (12 atoms, 80 k-points, further k-points of its own for the field's response): 26 s on 16 vCPUs (AMD EPYC).", "pydefect, finite-size charge corrections, 16 runs: 2 to 5 s each on 4 vCPUs (AMD EPYC), summing to 51 s.", "Its runs, timed or not, include those on the perfect crystal, and any on an element, but not those behind its hull of competing phases."]}}